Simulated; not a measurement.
{"formula": "BaAl2Si3O4N4", "space_group": "Cmc2_1", "property": "second-order optical susceptibility", "method": {"name": "r²SCAN perturbation theory to third order, for the electrons at low frequency with the ions held", "program": "The DFT code, with our own scripts for the figures over directions", "known_error": "In our tests on 17 crystals with gaps over 1.5 eV in r²SCAN, a main entry was typically 15% from the one measured with infrared light and at worst 3 times it, in NaNO₂, and small entries were far rougher."}, "notes": ["The response has local fields but no excitons, and keeps r²SCAN's own gap, which is about 4.0 eV on its k-mesh, though a mesh can miss the band edges.", "d is half of χ⁽²⁾, in Voigt's notation with x, y and z along a, b and c. Symmetry, and Kleinman's at low frequency, gives the entries that aren't listed, and all change sign in the inverted crystal.", "A powder's d is Kurtz and Perry's root mean square over orientations, which ignores phase matching. The largest d is a size, without its sign.", "Miller's ratio is the powder's d over the cube of the mean linear susceptibility.", "The remaining notes are on the crystal's structure and ground state.", "The gap in r²SCAN is typically 20 to 30% too narrow, by our tests."], "caution": "Some of these results are doubtful; see the notes after them.", "structure": {"cell": {"a": 5.729, "b": 13.524, "c": 9.508}, "sites": [["Ba", "4a", 0, 0.0165, 0], ["Al", "4a", 0, 0.2873, 0.0377], ["Al", "4a", 0, 0.4736, 0.2541], ["Si", "4a", 0, 0.298, 0.4853], ["Si", "8b", 0.2445, 0.3265, 0.7606], ["O", "4a", 0, 0.4068, 0.4104], ["O", "4a", 0, 0.4068, 0.1016], ["O", "8b", 0.2494, 0.0502, 0.2592], ["N", "4a", 0, 0.2081, 0.35], ["N", "4a", 0, 0.2874, 0.8446], ["N", "8b", 0.246, 0.2893, 0.5881]], "relaxed_in": "r²SCAN", "starting_structure": "a calculated one from the Open Quantum Materials Database"}, "values": {"powder_d_pm_per_V": 0.74, "largest_d_with_pump_and_harmonic_polarised_alike_pm_per_V": 1.15, "light_polarised_for_that_d": "at θ = 59° from z and φ = 0° from x", "d_pm_per_V": {"d31": 1.1, "d33": -0.77, "d32": -0.33}, "refractive_indices_for_light_polarised": {"along a": 1.822, "along b": 1.756, "along c": 1.804}, "miller_ratio_pm_per_V": 0.068}, "ground_state": {"method": "r²SCAN", "program": "dft", "energy_above_hull_meV_per_atom": 0, "magnetic_order": "none"}, "notes_on_the_results": {"notes": ["A vibration at Γ is imaginary, at 33i cm⁻¹, so in r²SCAN the crystal would distort, unless zero-point motion or heat holds it. The values are for the structure as it stands."]}, "run_times": {"this_property": ["r²SCAN DFPT Raman tensors and χ⁽²⁾ with their ground state (28 atoms, 18 k-points, 48-point k-mesh for the density and further k-points of its own for the field's response): 4.1 min on 16 vCPUs (Intel Xeon)."]}}